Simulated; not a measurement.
{"material": "Pb(111) on V-ended V₂AlC(0001) (211 MAX structure)", "family": "metal films on conducting carbides and nitrides", "design": {"metal": "Pb(111)", "substrate": "V2AlC(0001):V"}, "interface": "Pb(111) on V-ended V₂AlC(0001) (211 MAX structure)", "metal_structure": "fcc", "model": "A clean film on a clean face, at 0 K. It is strained to a common cell with at least six of its atoms to a layer, and never to a smaller one or a multiple of that, even where the two lattices match, so it usually meets the face at many different sites. The work of adhesion is the work to part them, or twice the metal's surface energy if that is less. The contact angle follows from it by the Young–Dupré equation.", "method": "r²SCAN+rVV10 with PAW at 450 eV, in the DFT code. The learned potential PET-MAD searched for the face's reconstruction and the film's placing, and DFT relaxed the lowest that it found, with the ceramic's lower half held and the film's outer layers rigid. There is no dipole correction. Each material's crystal and surface energy, and an insulator's band edges, were calculated once beforehand, and aren't among this design's timed runs.", "check_against_measurements": {"summary": "The work of adhesion was compared with published wetting, mostly read at second hand (Samsonov 1980, Xiao 1996, Nicholas 1998, Frage 2002, and others). Nearly all is of liquid drops, whose works were divided by 0.78, the median ratio of the liquids' measured tensions to the calculated surface energies. Only six pairs on these crystals were scored, too few for a verdict. Changes between Ag, Cu, Co and Ni on TiN were 0.89 J/m² off, against 1.68 for predicting none. The one change of substrate was 2.7 J/m² off, against a single doubtful angle for Co on ZrN, so the least change is supported only for a change of metal. On TiN and TiC, Ag, Cu, Co and Sn came out 0.5 to 1.2 J/m² too high. Pairs that reacted in the laboratory or were disputed were left out, though some are allowed here, such as Co on TiC. The angle was not scored, and the height is unchecked. Those six are all on the rock salt structure. Two that were found later, Cu on Mo₂C and Ag on Ti₂SnC, were missed by 0.1 and 0.2 J/m². The second was calculated to wet fully, so its value is just twice silver's surface energy. The other structures are unchecked, as are films of Sb, Bi and compounds.", "properties": {"work of adhesion": {"bar": "missed, with an error in a change of 1.30 J/m² where at most 0.45 was allowed, on 4 independent changes where 8 were needed", "least_change_taken_as_resolved": "1.5 J/m²"}}}, "warnings": ["This face's ending names its highest atoms, or an ionic crystal's highest cation, which needn't make up its whole outer plane."], "work_of_adhesion_J_per_m2": 0.93, "work_to_part_J_per_m2": 2.74, "work_to_part_before_sides_relax_J_per_m2": 3.19, "work_to_part_by_PET_MAD_J_per_m2": 2.62, "given_back_as_sides_relax_J_per_m2": {"film": 0.4, "ceramic": 0.05}, "contact_angle_degrees": 0, "metal_surface_energy_J_per_m2": 0.47, "ceramic_surface_energy_mean_of_both_faces_J_per_m2": 2.72, "first_layer_above_highest_ceramic_atom_angstrom": 2.35, "first_layer_to_nearest_ceramic_atom": {"Pb–Al": {"least_angstrom": 6.86, "mean_angstrom": 6.91, "film_atoms": 9, "film_atoms_near_the_least": 9, "near_means_within_angstrom": 0.35}, "Pb–V": {"least_angstrom": 2.68, "mean_angstrom": 2.78, "film_atoms": 9, "film_atoms_near_the_least": 9, "near_means_within_angstrom": 0.35}, "Pb–C": {"least_angstrom": 3.51, "mean_angstrom": 3.64, "film_atoms": 9, "film_atoms_near_the_least": 9, "near_means_within_angstrom": 0.35}}, "in_the_top_angstrom_of_a_cell_of_the_bare_face": "1 V", "area_angstrom2": 93.4, "film_principal_strains": [-0.0119, -0.0119], "angle_as_laid_between_film_shortest_in_plane_bond_and_face_shortest_repeat_degrees": 13.9, "k_mesh": [3, 3, 1], "crystals": ["V₂AlC is indexed in P63/mmc, with a = 2.880 Å, c = 13.098 Å, as DFT relaxed it. It started from the Materials Project's entry mp-1025497, which PET-MAD relaxed first."], "structure_relaxed_by_PET_MAD": {"cell_angstrom": [[-7.2, -7.482, 0.0], [2.88, -9.977, 0.0], [0.0, 0.0, 33.562]], "elements": ["Al", "Al", "Al", "Al", "Al", "Al", "Al", "Al", "Al", "Al", "Al", "Al", "Al", "V", "V", "V", "V", "V", "V", "V", "V", "V", "V", "V", "V", "V", "C", "C", "C", "C", "C", "C", "C", "C", "C", "C", "C", "C", "C", "V", "V", "V", "V", "V", "V", "V", "V", "V", "V", "V", "V", "V", "Al", "Al", "Al", "Al", "Al", "Al", "Al", "Al", "Al", "Al", "Al", "Al", "Al", "V", "V", "V", "V", "V", "V", "V", "V", "V", "V", "V", "V", "V", "C", "C", "C", "C", "C", "C", "C", "C", "C", "C", "C", "C", "C", "V", "V", "V", "V", "V", "V", "V", "V", "V", "V", "V", "V", "V", "Pb", "Pb", "Pb", "Pb", "Pb", "Pb", "Pb", "Pb", "Pb", "Pb", "Pb", "Pb", "Pb", "Pb", "Pb", "Pb", "Pb", "Pb", "Pb", "Pb", "Pb", "Pb", "Pb", "Pb", "Pb", "Pb", "Pb", "Pb", "Pb", "Pb", "Pb", "Pb", "Pb", "Pb", "Pb", "Pb"], "positions_angstrom": [[-2.879, -13.303, 5.5], [-4.319, -10.809, 5.5], [-5.759, -8.315, 5.5], [-1.439, -10.809, 5.5], [-2.879, -8.315, 5.5], [-4.319, -5.821, 5.5], [0.001, -8.315, 5.5], [-1.439, -5.821, 5.5], [-2.879, -3.327, 5.5], [1.441, -5.821, 5.5], [0.001, -3.327, 5.5], [1.441, -10.809, 5.5], [-4.319, -15.797, 5.5], [-1.44, -14.133, 7.651], [-2.88, -11.639, 7.651], [-4.32, -9.145, 7.651], [-0.0, -11.639, 7.651], [-1.44, -9.145, 7.651], [-2.88, -6.651, 7.651], [1.44, -9.145, 7.651], [-0.0, -6.651, 7.651], [-1.44, -4.157, 7.651], [-4.32, -14.133, 7.651], [-5.76, -11.639, 7.651], [-0.0, -1.663, 7.651], [-5.76, -6.651, 7.651], [-2.88, -14.965, 8.779], [-4.32, -12.471, 8.779], [-5.76, -9.977, 8.779], [-1.44, -12.471, 8.779], [-2.88, -9.977, 8.779], [-4.32, -7.482, 8.779], [-0.0, -9.977, 8.779], [-1.44, -7.482, 8.779], [-2.88, -4.988, 8.779], [1.44, -7.482, 8.779], [-0.0, -4.988, 8.779], [-1.44, -2.494, 8.779], [-0.0, -0.0, 8.779], [-2.88, -13.302, 9.905], [-4.32, -10.808, 9.905], [-5.76, -8.314, 9.905], [-1.44, -10.808, 9.905], [-2.88, -8.314, 9.905], [-4.32, -5.82, 9.905], [0.0, -8.314, 9.905], [-1.44, -5.82, 9.905], [-2.88, -3.326, 9.905], [1.44, -5.82, 9.905], [0.0, -3.326, 9.905], [1.44, -10.808, 9.905], [-4.32, -15.796, 9.905], [-1.433, -14.142, 12.066], [-2.877, -11.634, 12.066], [-4.313, -9.14, 12.078], [0.0, -11.639, 12.073], [-1.44, -9.139, 12.079], [-2.872, -6.659, 12.079], [1.43, -9.145, 12.078], [-0.008, -6.658, 12.078], [-1.438, -4.17, 12.078], [-4.327, -14.138, 12.066], [-5.763, -11.643, 12.072], [-0.0, -1.665, 12.078], [-5.757, -6.655, 12.072], [-2.874, -13.308, 14.208], [-4.318, -10.81, 14.234], [-5.748, -8.32, 14.253], [-1.437, -10.782, 14.249], [-2.858, -8.309, 14.286], [-4.288, -5.842, 14.248], [-0.017, -8.311, 14.285], [-1.437, -5.848, 14.286], [-2.873, -3.331, 14.237], [1.415, -5.842, 14.245], [-0.002, -3.339, 14.252], [1.439, -10.807, 14.254], [-4.317, -15.808, 14.233], [-2.848, -14.979, 15.332], [-4.339, -12.498, 15.329], [-5.768, -9.987, 15.36], [-1.444, -12.448, 15.336], [-2.887, -9.985, 15.401], [-4.309, -7.492, 15.408], [0.003, -9.974, 15.408], [-1.436, -7.489, 15.479], [-2.872, -4.985, 15.401], [1.449, -7.497, 15.396], [-0.003, -5.0, 15.405], [-1.436, -2.488, 15.363], [2.894, -9.99, 15.361], [-1.444, -14.098, 16.445], [-2.912, -11.678, 16.446], [-4.338, -9.17, 16.49], [-0.004, -11.652, 16.487], [-1.449, -9.183, 16.558], [-2.895, -6.63, 16.56], [1.472, -9.161, 16.49], [0.04, -6.653, 16.558], [-1.438, -4.136, 16.492], [-4.277, -14.156, 16.437], [-5.746, -11.65, 16.482], [0.005, -1.67, 16.531], [-5.757, -6.645, 16.484], [-6.038, -19.958, 18.974], [-7.11, -16.127, 18.973], [-5.501, -23.051, 18.974], [-4.167, -17.206, 18.974], [-4.998, -13.31, 18.899], [-2.733, -20.199, 18.972], [-8.96, -22.653, 18.906], [-9.008, -18.921, 18.908], [-7.511, -25.699, 18.973], [-8.651, -22.232, 22.026], [-9.513, -18.886, 22.041], [-7.627, -25.53, 22.134], [-6.18, -19.722, 22.143], [-7.165, -16.35, 22.131], [-5.261, -23.023, 22.128], [-11.047, -24.676, 22.133], [-11.99, -21.294, 22.012], [-10.028, -27.961, 22.137], [-8.791, -24.114, 25.202], [-9.751, -20.788, 25.202], [-10.711, -17.463, 25.202], [-6.391, -21.62, 25.202], [-7.351, -18.294, 25.202], [-8.311, -14.968, 25.202], [-3.991, -19.125, 25.202], [-4.951, -15.8, 25.202], [-5.911, -12.474, 25.202], [-7.831, -20.234, 28.062], [-8.791, -16.908, 28.062], [-6.871, -23.559, 28.062], [-5.431, -17.74, 28.062], [-6.391, -14.414, 28.062], [-4.471, -21.065, 28.062], [-10.231, -22.728, 28.062], [-11.191, -19.402, 28.062], [-9.271, -26.054, 28.062]]}, "structure_relaxed_by_DFT": {"cell_angstrom": [[-7.2, -7.482, 0.0], [2.88, -9.977, 0.0], [0.0, 0.0, 33.562]], "elements": ["Al", "Al", "Al", "Al", "Al", "Al", "Al", "Al", "Al", "Al", "Al", "Al", "Al", "V", "V", "V", "V", "V", "V", "V", "V", "V", "V", "V", "V", "V", "C", "C", "C", "C", "C", "C", "C", "C", "C", "C", "C", "C", "C", "V", "V", "V", "V", "V", "V", "V", "V", "V", "V", "V", "V", "V", "Al", "Al", "Al", "Al", "Al", "Al", "Al", "Al", "Al", "Al", "Al", "Al", "Al", "V", "V", "V", "V", "V", "V", "V", "V", "V", "V", "V", "V", "V", "C", "C", "C", "C", "C", "C", "C", "C", "C", "C", "C", "C", "C", "V", "V", "V", "V", "V", "V", "V", "V", "V", "V", "V", "V", "V", "Pb", "Pb", "Pb", "Pb", "Pb", "Pb", "Pb", "Pb", "Pb", "Pb", "Pb", "Pb", "Pb", "Pb", "Pb", "Pb", "Pb", "Pb", "Pb", "Pb", "Pb", "Pb", "Pb", "Pb", "Pb", "Pb", "Pb", "Pb", "Pb", "Pb", "Pb", "Pb", "Pb", "Pb", "Pb", "Pb"], "positions_angstrom": [[-2.879, -13.303, 5.5], [-4.319, -10.809, 5.5], [-5.759, -8.315, 5.5], [-1.439, -10.809, 5.5], [-2.879, -8.315, 5.5], [-4.319, -5.821, 5.5], [0.001, -8.315, 5.5], [-1.439, -5.821, 5.5], [-2.879, -3.327, 5.5], [1.441, -5.821, 5.5], [0.001, -3.327, 5.5], [1.441, -10.809, 5.5], [-4.319, -15.797, 5.5], [-1.44, -14.133, 7.651], [-2.88, -11.639, 7.651], [-4.32, -9.145, 7.651], [-0.0, -11.639, 7.651], [-1.44, -9.145, 7.651], [-2.88, -6.651, 7.651], [1.44, -9.145, 7.651], [-0.0, -6.651, 7.651], [-1.44, -4.157, 7.651], [-4.32, -14.133, 7.651], [-5.76, -11.639, 7.651], [-0.0, -1.663, 7.651], [-5.76, -6.651, 7.651], [-2.88, -14.965, 8.779], [-4.32, -12.471, 8.779], [-5.76, -9.977, 8.779], [-1.44, -12.471, 8.779], [-2.88, -9.977, 8.779], [-4.32, -7.482, 8.779], [-0.0, -9.977, 8.779], [-1.44, -7.482, 8.779], [-2.88, -4.988, 8.779], [1.44, -7.482, 8.779], [-0.0, -4.988, 8.779], [-1.44, -2.494, 8.779], [-0.0, -0.0, 8.779], [-2.88, -13.302, 9.905], [-4.32, -10.808, 9.905], [-5.76, -8.314, 9.905], [-1.44, -10.808, 9.905], [-2.88, -8.314, 9.905], [-4.32, -5.82, 9.905], [0.0, -8.314, 9.905], [-1.44, -5.82, 9.905], [-2.88, -3.326, 9.905], [1.44, -5.82, 9.905], [0.0, -3.326, 9.905], [1.44, -10.808, 9.905], [-4.32, -15.796, 9.905], [-1.435, -14.141, 12.046], [-2.876, -11.633, 12.046], [-4.313, -9.14, 12.056], [0.001, -11.636, 12.051], [-1.438, -9.136, 12.054], [-2.871, -6.658, 12.054], [1.432, -9.143, 12.056], [-0.009, -6.656, 12.054], [-1.438, -4.166, 12.056], [-4.327, -14.134, 12.046], [-5.763, -11.641, 12.051], [0.001, -1.664, 12.056], [-5.756, -6.655, 12.051], [-2.879, -13.302, 14.177], [-4.327, -10.81, 14.197], [-5.754, -8.318, 14.216], [-1.44, -10.782, 14.209], [-2.866, -8.307, 14.236], [-4.295, -5.833, 14.209], [-0.013, -8.309, 14.236], [-1.439, -5.836, 14.236], [-2.876, -3.319, 14.197], [1.418, -5.835, 14.208], [-0.003, -3.33, 14.216], [1.441, -10.804, 14.216], [-4.314, -15.804, 14.196], [-2.846, -14.975, 15.303], [-4.344, -12.495, 15.304], [-5.772, -9.987, 15.335], [-1.447, -12.438, 15.305], [-2.894, -9.981, 15.355], [-4.31, -7.488, 15.366], [0.001, -9.968, 15.366], [-1.439, -7.484, 15.417], [-2.875, -4.974, 15.354], [1.452, -7.496, 15.353], [-0.008, -4.996, 15.365], [-1.439, -2.479, 15.336], [2.896, -9.986, 15.335], [-1.442, -14.084, 16.387], [-2.922, -11.667, 16.389], [-4.34, -9.167, 16.428], [-0.011, -11.64, 16.43], [-1.455, -9.174, 16.48], [-2.894, -6.623, 16.48], [1.472, -9.154, 16.428], [0.034, -6.654, 16.478], [-1.446, -4.129, 16.429], [-4.275, -14.158, 16.386], [-5.755, -11.654, 16.429], [0.003, -1.664, 16.474], [-5.752, -6.64, 16.428], [-6.034, -19.97, 18.837], [-7.138, -16.146, 18.841], [-5.493, -23.053, 18.841], [-4.194, -17.219, 18.834], [-5.056, -13.33, 18.818], [-2.725, -20.188, 18.832], [-8.967, -22.659, 18.82], [-9.014, -18.904, 18.82], [-7.524, -25.661, 18.844], [-8.504, -22.228, 21.946], [-9.346, -18.857, 21.976], [-7.489, -25.522, 21.973], [-6.031, -19.721, 21.96], [-7.01, -16.32, 21.967], [-5.124, -23.02, 21.956], [-10.908, -24.66, 21.936], [-11.838, -21.264, 21.95], [-9.889, -27.95, 21.948], [-8.854, -24.115, 24.915], [-9.814, -20.789, 24.915], [-10.774, -17.464, 24.915], [-6.454, -21.62, 24.915], [-7.414, -18.295, 24.915], [-8.374, -14.969, 24.915], [-4.054, -19.126, 24.915], [-5.014, -15.801, 24.915], [-5.974, -12.475, 24.915], [-7.894, -20.235, 27.775], [-8.854, -16.909, 27.775], [-6.934, -23.56, 27.775], [-5.494, -17.741, 27.775], [-6.454, -14.415, 27.775], [-4.534, -21.066, 27.775], [-10.294, -22.729, 27.775], [-11.254, -19.403, 27.775], [-9.334, -26.054, 27.775]]}, "work_of_adhesion_is_capped": "The calculated work to part is larger than the metal's own work of cohesion, so the work of adhesion is the latter. The work to part is the interface's, and a margin of under about 0.1 J/m² doesn't settle which would break first.", "run_times": ["search of a film's placings with PET-MAD (140 atoms): 87 s on 16 vCPUs (AMD EPYC).", "r²SCAN+rVV10 relaxation of a slab, 6 runs (36 to 140 atoms): 58 to 739 s each on 16 vCPUs (AMD EPYC, Intel Xeon)."]}